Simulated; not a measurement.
{"material": "amorphous As₂₇Ge₁₉Te₄₀Se₁₄", "nominal_atomic_percent": {"As": 27.0, "Ge": 19.0, "Se": 14.0, "Te": 40.0}, "how_its_cells_were_made": "A learned potential (a NEP) cooled 6 melts of about 100 atoms (starting temperature 1200 K) at 0.7 K/ps, under 0.3 GPa, and another, PET-MAD, annealed them. VASP, in r²SCAN+rVV10 without spin, then relaxed each glass's atoms and volume at 0 K. The melts were cooled under a load, which was chosen to bring six trial glasses near their measured densities. So fast a quench leaves more disorder than a real glass has, and the composition may really crystallise or unmix.", "cell": "Number 5 of 6. One cell's values scatter about the glass's.", "atoms_in_the_cell": {"As": 26, "Ge": 19, "Se": 14, "Te": 39}, "structure": {"method": "A learned potential's quench, last relaxed in r²SCAN+rVV10 by our DFT code.", "cubic_cell_side_angstrom": 14.569, "positions_angstrom": {"As": [[13.76, 3.91, 10.78], [10.69, 13.7, 6.06], [3.24, 14.36, 0.94], [5.99, 9.01, 8.32], [12.07, 14.57, 4.17], [7.53, 1.74, 8.97], [8.11, 8.67, 14.24], [0.13, 5.29, 8.93], [14.54, 13.65, 2.03], [13.6, 1.26, 1.19], [5.4, 2.5, 7.95], [5.17, 11.06, 14.34], [10.23, 1.68, 4.02], [0.98, 2.56, 2.09], [12.2, 5.96, 6.29], [7.11, 4.7, 2.75], [0.27, 0.85, 13.61], [8.28, 4.5, 0.55], [1.92, 0.37, 2.97], [12.58, 6.6, 8.67], [4.9, 13.36, 9.01], [1.28, 13.26, 14.48], [2.93, 10.01, 13.8], [12.13, 11.87, 7.09], [7.01, 2.17, 2.7], [6.43, 0.14, 10.46]], "Ge": [[12.18, 9.35, 0.42], [5.28, 14.41, 4.4], [9.32, 5.14, 3.91], [10.23, 3.68, 11.46], [2.73, 6.61, 4.11], [9.47, 6.6, 14.52], [4.9, 11.75, 10.93], [10.52, 0.33, 13.26], [4.85, 6.98, 0.48], [4.64, 5.69, 6.56], [12.34, 10.74, 3.84], [4.24, 12.27, 1.72], [13.26, 7.12, 11.89], [3.83, 11.11, 5.41], [11.18, 2.52, 6.11], [1.56, 7.86, 7.06], [11.6, 12.56, 11.03], [6.63, 12.62, 7.36], [8.75, 10.07, 9.67]], "Se": [[10.97, 0.86, 7.76], [3.51, 13.48, 5.69], [5.35, 12.99, 12.92], [4.71, 1.97, 3.47], [13.76, 10.17, 1.96], [6.46, 4.16, 6.58], [11.26, 2.6, 13.35], [4.06, 8.0, 13.03], [4.9, 7.36, 4.88], [9.74, 14.12, 11.15], [8.33, 8.28, 8.15], [11.64, 3.55, 9.55], [6.25, 12.91, 2.84], [0.99, 8.1, 4.65]], "Te": [[10.97, 9.94, 11.02], [8.95, 12.33, 8.44], [2.72, 10.36, 7.6], [1.18, 7.08, 10.63], [11.83, 6.84, 1.11], [10.01, 6.28, 11.99], [13.32, 13.09, 9.1], [4.17, 1.25, 11.27], [2.86, 10.45, 3.07], [2.52, 4.5, 5.69], [6.79, 1.56, 0.13], [6.42, 10.58, 5.7], [0.4, 1.56, 10.47], [7.7, 3.57, 10.86], [13.62, 3.41, 6.02], [14.11, 11.95, 5.37], [13.72, 9.63, 12.92], [2.57, 6.29, 1.54], [11.19, 3.74, 2.68], [6.07, 5.03, 13.78], [1.87, 1.56, 8.14], [9.85, 4.81, 6.58], [0.13, 0.73, 6.18], [2.48, 10.86, 11.36], [6.58, 8.42, 1.83], [4.41, 3.83, 10.09], [12.46, 13.11, 13.48], [9.79, 10.52, 0.44], [14.08, 5.64, 14.04], [8.83, 14.32, 0.6], [4.57, 6.78, 8.91], [10.76, 12.69, 2.85], [2.26, 2.57, 14.33], [13.78, 8.86, 7.98], [7.24, 0.24, 6.02], [11.62, 8.52, 5.35], [6.47, 9.57, 11.03], [9.29, 7.74, 3.88], [1.83, 4.89, 12.46]]}}, "density": {"method": "The volume that VASP's r²SCAN+rVV10 gave after the learned potential's quench.", "known_error": "It was about 4% under the measured density in 32 chalcogenide glasses and films.", "g_per_cm3": 5.05}, "thermal_conductivity": {"method": "Calculated by the harmonic theory of Allen and Feldman, in r²SCAN+rVV10 without spin, by our plane-wave PAW DFT code. That relaxed the cell's atoms again at its volume, to 0.003 eV/Å, and found its force constants by perturbation theory, at 300 eV and Γ. They were interpolated to 4×4×4 wavevectors. The long-ranged forces of the Born charges are left out in this cell, where the filled and empty levels at that k-point, which may be a defect's, lie within 0.5 eV, and the levels there are smeared by 0.05 eV. A mode's diffusivity sums its couplings to the others by the heat flux, and we gave that sum's delta function a Gaussian's standard deviation of 0.35 meV, which is four spacings of the lower half of the modes. The modes have Bose–Einstein statistics, and the structure is frozen at every temperature. Anharmonicity, the long free paths of sound waves, any electrons' heat and a film's interfaces are left out.", "known_error": "It usually reads low, and it failed its check on changes. For about 35 chalcogenide glasses and films at room temperature, it gave a median of about 0.75 of the measured value, and 0.6 to 1.15 for eight in ten. Most bulk selenides read about 0.7, as did Ge₂Sb₂Te₅, the best-measured film, while one laboratory's films and two Te-rich glasses mostly read high. It followed the changes among bulk Ge–Ga–Se glasses, but among like tellurides it did worse than assuming none. Other temperatures are unchecked, and many such glasses soften or crystallise below 600 K.", "cautions": ["Some of these results are doubtful; see the notes after them."], "at_300_k_w_per_m_k": 0.141, "along_x_y_and_z_at_300_k_w_per_m_k": [0.111, 0.169, 0.144], "by_temperature_w_per_m_k": {"100 K": 0.132, "150 K": 0.138, "200 K": 0.14, "250 K": 0.141, "300 K": 0.141, "400 K": 0.142, "500 K": 0.142, "600 K": 0.143}, "notes_on_the_results": {"cautions": ["In this cell, some interpolated modes away from Γ are imaginary, and are left out.", "In this cell, halving or doubling the Gaussian changes the value at 100 K by 10%."]}}, "run_times": ["r²SCAN+rVV10 relaxation, perturbation theory and Allen–Feldman sums in our DFT code (98 atoms): 895 s on 16 vCPUs (AMD EPYC)."]}